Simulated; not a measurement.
{"formula": "Ni8Si2P", "space_group": "C2/m", "property": "optical response and colour of a metal", "method": {"name": "r²SCAN", "program": "dft", "known_error": "In our tests on 21 metals, its reflectance near 633 nm missed the measured one by 4 percentage points in the median, but by 19 to 28 in copper, TiN and AuAl₂, and in an earlier test by 38 in VN."}, "notes": ["The spectrum is that of independent particles, without local fields or spin–orbit coupling. The free electrons' damping isn't calculated, but taken as 0.1 eV. The transitions between bands are smeared by 0.1 eV, and their lifetimes, which would smooth peaks and dips, are left out.", "A reflectance is a flat surface's at normal incidence, and the colour is that of its mirror reflection in daylight. They and ε are means over polarisations. The film is free-standing and has that mean ε, and the sunlight is AM1.5G. The sphere is far smaller than the wavelength, and a value for a range is a mean over photon energy.", "The lowest plasmon is taken as the first energy at which ε₁ rises through zero with an ε₂ under 2, or under 5 if that zero is sharp. The strongest peak of energy loss can lie far higher. Over 8 eV ε₁ often grazes zero, so the plasmon can be many eV wide, and another zero could have counted. Its energy hasn't been tested against measurement."], "structure": {"cell": {"a": 13.155, "b": 3.771, "c": 5.087, "beta": 109.39}, "sites": [["Ni", "4i", 0.1041, 0, 0.4307], ["Ni", "4i", 0.1572, 0, 0.948], ["Ni", "4i", 0.2986, 0, 0.7221], ["Ni", "4i", 0.4808, 0, 0.2289], ["Si", "4i", 0.32, 0, 0.304], ["P", "2a", 0, 0, 0]], "relaxed_in": "r²SCAN", "starting_structure": "a calculated one from the Alexandria database"}, "values": {"unscreened_plasma_energy_of_free_electrons_eV": 3.78, "least_unscreened_plasma_energy_over_polarisations_eV": 2.47, "polarisation_of_plasmon_and_onset": "in the direction in which the crystal conducts best", "lowest_plasmon_eV": 20.26, "interband_onset_eV": null, "reflectance_percent": {"450 nm": 49, "550 nm": 53, "633 nm": 53, "650 nm": 54}, "permittivity_at_633_nm": {"ε1": -0.53, "ε2": 19}, "interband_ε2": {"0.5 eV": 47, "0.75 eV": 39, "1 eV": 35, "1.25 eV": 35, "1.5 eV": 26, "2 eV": 18, "3 eV": 12, "5 eV": 8.0}, "plasmonic_quality_−ε1/ε2_at_633_nm": 0.03, "colour_CIELAB": {"L*": 78, "a*": -1, "b*": 3, "C*": 3}, "sunlight_absorbed_by_an_opaque_piece_percent": 43, "daylight_through_a_10_nm_film_percent": 25, "width_of_hyperbolic_range_eV": 0.0, "absorption_of_a_small_sphere_in_water_um2_per_um3": {"400 to 700 nm": 17, "700 to 1350 nm": 5.2}, "mean_interband_ε2_from_800_to_2500_nm": 36}, "ground_state": {"method": "r²SCAN", "program": "dft", "energy_above_hull_meV_per_atom": 40, "magnetic_order": "none"}, "notes_on_the_results": {"notes": ["The free electrons' plasma energy is 3.78 eV (5.1 along b, 3.3 at 7° from c and 2.5 nearly perpendicular to the bc plane). The plasmon is given for light polarised in the direction in which the crystal conducts best. That polarisation's ε₁ first rises through zero at 1.81 eV, but with an ε₂ of 17 that is too damped to count as a plasmon. The lowest zero that is sharp, or has little loss, is the plasmon at 20.26 eV.", "For light polarised in the direction in which the crystal conducts best, the ε₂ of the transitions between bands is already over 1 at 0.3 eV, the lowest energy that is looked at, so no onset is given. A clear window, in which it stays under 1 just above the plasmon, is looked for only where the plasmon lies under 5 eV.", "At 633 nm, by axis, ε is −4.8 + 20i at 6° from c, 0.94 + 17i along b and 2.3 + 19i nearly perpendicular to the bc plane. Depending on the polarisation, the reflectance runs from 50 to 59%, a contrast of 9 points.", "The absorption of a small sphere of it in water has no strong, clear peak between 0.5 and 5 eV, but rises to 50 μm² per μm³ by 5 eV. The sphere's plasmon needs ε₁ near −3.5 and a small ε₂.", "From 0.3 eV, the lowest energy that is looked at, to 1.32 eV, ε₁ is negative for one polarisation and positive for another, and that is the widest of several such stretches. But to count as hyperbolic it has to be larger in size than ε₂ in both, and no such range is 0.05 eV wide. Within that stretch it comes nearest at 0.80 eV, where ε is −17 + 30i along b and 14 + 48i at 33° from a."]}, "run_times": {"this_property": ["r²SCAN single point with independent-particle optics (11 atoms, 540 k-points, 270-point k-mesh for the optics, 160 bands, k·p interpolation between the k-points): 61 s on 16 vCPUs (AMD EPYC)."]}}